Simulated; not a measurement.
{"defect": "one of the stack's own Si–Si bonds", "passivant": "H and Cl", "place": "1.2 Å into the Si from interface 1, Si(001) under nitrided SiO₂", "stack": "nitrided SiO₂ on Si(001)", "series": ["the passivants of one bond (at Si128–Si129, one of the stack's own Si–Si bonds) in a stack of nitrided SiO₂ on Si(001), by the passivant"], "model": "The clean cell has 262 atoms and is 12.2 × 12.2 Å in the plane. It repeats 18 Å of Si and 12 Å of amorphous SiO₂, with no vacuum. In the plane the Si has r²SCAN's lattice constant (a = 5.444 Å). The film is one small, fully bonded network of about 2.3 g/cm³, which stands in for the glass. It has six N atoms near interface 1 and three near interface 2, but its band edges and permittivity are taken as the pure oxide's. The channel's atoms with one, two and three bonds to O or N number 4, 4 and 2 at interface 1, and 4, 6 and 1 at interface 2. The cell is one of 48 networks that were annealed by switching bonds under a model of springs, with five H atoms on chosen sorts of site. The learned potential PET-MAD relaxed the lowest, and r²SCAN chose among eight for a low energy, a clean gap, a small field in the channel and a usual density. The cell was aged until 47 anneals and pushes with PET-MAD proposed nothing that r²SCAN put 0.01 eV lower. r²SCAN then relaxed its atoms and its period. A real interface has many local structures, and this is only one.", "method": "Plane-wave PAW DFT in our DFT code, with waves that fade out about a cutoff of 510 eV and end at 561, the one k-point (¼, ¼, ¼) and 0.01 eV of Gaussian smearing. The meta-GGA r²SCAN and the screened hybrid HSE06 each relaxed all the atoms, at a fixed lattice. The learned potential PET-MAD, which knows no charge, relaxed 44 starts of the bare defect and 54 with the passivant, and proposed their forms. Rough neutral single points, and then the relaxed states' orbitals, suggested which charges could be stable with the Fermi level between about -1.6 and 2.7 eV on HSE06's scale below. No charge past ±4 was tried, nor past ±2 in a cell that differs from the clean one only by an O atom or an added H. r²SCAN relaxed the likeliest forms, and any that were built by rule, with the charge +2, +1 or 0 when bare and +2, +1, 0, −1 or −2 with the passivant. In each charge that the bare defect or the passivated one held, it also relaxed any new form among the lowest two that another learned potential found from those forms and 32 or more distortions. For the bare and the passivated defect that search had two rounds, whose starts and forms are counted together, repeats included. The second had more and other distortions, and handed up to twice as many forms to r²SCAN. HSE06 relaxed the lowest of them, and further starts. Each charge's lowest state was then solved again with a free spin and a search for lower electronic states. A charge counts only if it stays at the defect, and its periodic images are removed by this study's own solution of Komsa and Pasquarello's model for layered dielectrics. The single points are only of the charges that HSE06 holds. So small a cell can't show a shallow level. A layer's band edges are calculated apart, in the same functional on a k-mesh, and lined up by the potential at its inner atoms. They are the bulk material's, and lack a thin layer's confinement, though a monolayer's are those of the lone sheet. A crystal's have r²SCAN's shift from spin–orbit coupling, which nothing else has, and a glass's lie in the tails of its bands. No energy has vibrations or temperature.", "known_errors": "Against 10 measured activation energies of H₂'s reaction with dangling bonds and of the H's loss, with zero-point terms, HSE06 was 0.35 eV off on average (16% of their size). That missed our marks, but beat predicting no change between like cases. The others' mean misses were: HISS 0.36 eV (17%), r²SCAN 0.39 eV (18%). At the Si and Ge of a channel, its barriers counted from H₂ in the gas were on average 0.33 eV too low (21%), and its energies to free an H atom 0.48 eV too high (18%). Some of the measured barriers count from H₂ dissolved in the oxide, which could move that first error by 0.1 eV (6%) either way. Those are all in Si, SiGe, SiC or SiO₂, and no other material's, passivant's or step's energy was checked. r²SCAN's anharmonic X–H stretches were on average 2.6% from 12 measured ones, some of them on free surfaces. That failed our check, as it did no better between like cases than predicting no change. Against 10 measured levels of dangling bonds at Si and SiC under SiO₂, HSE06 was 0.58 eV off on average (28% of the gap). That failed our check, as it did no better between like cases than predicting no change. On Si its +1/0 levels were on average 0.31 eV too low (28%), and its 0/−1 levels 0.13 eV too high (12%). On SiC those of a C adatom over a second-layer C, which may not be the measured centre, were 2.01 eV too high (62%). Against 46 measured levels of main-group defects in bulk crystals, placed in the middle of such stacks' channels, HSE06 gave a value for 43, and was 0.13 eV off on average (7% of the gap). That missed our marks, but beat predicting no change between like cases. Against 24 measured levels of transition metals placed likewise, HSE06 was 0.18 eV off on average (13% of the gap). That passed our check. Against 9 measured levels in insulators, which are less surely assigned, HSE06 gave a value for 7, and was 0.54 eV off on average (8% of the insulator's calculated gap), mostly too low. That missed our marks, but beat predicting no change between like cases. Against 36 measured valence offsets at insulators, HSE06 was 0.73 eV off on average (36% of their size), mostly too low. That missed our marks, but beat predicting no change between like cases. HSE06's isotropic hyperfine couplings were a median of 22% from 9 measured ones. That missed our marks, but beat predicting no change between like cases. A 4×4 k-mesh moved r²SCAN's formation energies of seven defects by up to 0.03 eV (about 1%) in a stack on Si that is 12 Å wide, and a Si vacancy's by 0.18 eV (about 5%) in one of 11 Å. The search for forms had one round unless the method says two, and it can miss a lower one, above all in a glass. After one round, a harder search put some charge over 0.1 eV lower in r²SCAN in 18 of 70 random defects, by 0.55 eV on average (19% of those formation energies) and up to 1.3. After two, a third round did so in 8 of 50 others, by 0.47 eV on average (23% of those formation energies) and up to 1.0. A state with fewer than two unpaired electrons had our DFT code's light search for lower electronic states, and its standard one lowered none of 180 such states. In 139 defects, VASP's r²SCAN levels on the same structures differed by 0.02 eV on average (0.8% of the first layer's HSE06 gap). In 73 cases drawn at random, a wider search from another seed found a passivated form over 0.1 eV lower in r²SCAN for 21, by up to 3.44 eV (74% of its binding energy). In 69 cases, VASP's r²SCAN binding energy on the same structures differed by 0.03 eV on average (0.5%).", "notes": ["Bare: Other charges were tried only in r²SCAN, which gave none that HSE06 took up. This cell can't show a shallow level.", "With the passivant: Other charges were tried only in r²SCAN, which gave none that HSE06 took up. This cell can't show a shallow level."], "conventions": "Edges, levels and orbitals count from each functional's own valence edge of Si, where that layer comes nearest to the bare defect. A built-in field makes that edge vary with depth, which moves any energy that changes the charge. A binding energy is what it takes to remove the passivant, and a reaction energy is negative where passivation gives energy off. An energy at an edge or at mid-gap has the Fermi level there in Si, and each defect in its lowest held charge. Atoms keep their numbers in the clean stack, added ones follow those, and z runs across the layers. Each near atom is at its periodic image nearest the defect, so a bond may cross the cell's edge. An IAO charge is an atom's charge in our DFT code's intrinsic atomic orbitals.", "band_edges_eV": {"HSE06": {"Si": {"valence": 0.0, "conduction": 1.13}, "amorphous SiO₂": {"valence": -3.81, "conduction": 3.66}}, "HISS": {"Si": {"valence": 0.0, "conduction": 1.41}, "amorphous SiO₂": {"valence": -4.31, "conduction": 4.23}}, "TASK": {"Si": {"valence": 0.0, "conduction": 1.0}, "amorphous SiO₂": {"valence": -3.62, "conduction": 4.88}}, "r²SCAN": {"Si": {"valence": 0.0, "conduction": 0.76}, "amorphous SiO₂": {"valence": -3.22, "conduction": 3.14}}, "G₀W₀ from HSE06, in the bulk crystal, on HSE06's scale, with no like correction to the defect's levels": {"known_error": "G₀W₀'s edges aren't shown to be better than the hybrids'. It has no vertex terms or vibrations, its gap of Si is 1.41 eV, or 26% over the 1.12 measured at room temperature, and a start from r²SCAN made seven crystals' gaps 6 to 15% narrower.", "Si": {"valence": -0.55, "conduction": 0.86}}}, "binding_energy_eV": {"against a free H atom and a free Cl atom": {"with both in charge 0": {"HSE06": 4.42, "HISS": 4.5, "r²SCAN": 4.72}, "at the valence edge": {"HSE06": 4.42, "HISS": 4.5, "r²SCAN": 4.72}, "at mid-gap": {"HSE06": 4.42, "HISS": 4.5, "r²SCAN": 4.72}, "at the conduction edge": {"HSE06": 4.42, "HISS": 4.5, "r²SCAN": 4.72}}}, "reaction_energy_at_mid-gap_eV": {"exchanging atoms with H₂ molecules and Cl₂ molecules": {"HSE06": -0.85, "HISS": -1.03, "r²SCAN": -1.09}, "from HCl": {"HSE06": 0.13, "HISS": -0.01, "r²SCAN": -0.12}}, "effect on the gap of Si": {"bare, it is neutral across the gap; with the passivant, it is neutral across the gap": ["HSE06", "HISS", "r²SCAN"]}, "lowest_held_charges_as_the_Fermi_level_rises_through_that_gap": {"bare": {"HSE06": ["0"], "HISS": ["0"], "TASK": ["0"], "r²SCAN": ["0"]}, "passivated": {"HSE06": ["0"], "HISS": ["0"], "r²SCAN": ["0"]}}, "charge_transition_levels_eV": {"bare": "No deep level was found.", "passivated": "No deep level was found."}, "agreement_of_the_functionals": {"spread_of_the_binding_energy_at_mid-gap": "0.30 eV, or 7% of HSE06's binding energy", "all_give_the_reaction_with_the_elements_one_sign": true, "all_give_one_effect_on_the_gap": true}, "bare_at_mid-gap_in_HSE06": [{"charge": "0", "net_spin_moment_mu_B": 0, "atoms": [{"atom": "Si128", "bonds_angstrom": {"N142": 1.764, "Si117": 2.351, "Si112": 2.376, "Si129": 2.515}, "bond_angles_degrees": [102.6, 103.7, 104.7, 107.9, 115.4, 120.9], "iao_charge": 0.41, "iao_charge_in_the_clean_stack": 0.41}, {"atom": "Si129", "bonds_angstrom": {"O240": 1.678, "Si118": 2.355, "Si119": 2.355, "Si128": 2.515}, "bond_angles_degrees": [103.4, 105.1, 108.6, 108.7, 109.7, 120.7], "iao_charge": 0.53, "iao_charge_in_the_clean_stack": 0.53}], "distances_across_the_defect_angstrom": {"Si128–Si129": 2.51}, "largest_move_of_a_host_atom_angstrom": {"within 5 Å": 0.0, "beyond": 0.0}, "included_correction_for_periodic_images_eV": 0.0}], "passivated_in_HSE06": [{"charge": "0", "net_spin_moment_mu_B": 0, "atoms": [{"atom": "H263", "bonds_angstrom": {"Si129": 1.507}, "iao_charge": -0.17}, {"atom": "Cl264", "bonds_angstrom": {"Si128": 2.138}, "iao_charge": -0.28}, {"atom": "Si128", "bonds_angstrom": {"N142": 1.74, "Cl264": 2.138, "Si112": 2.359, "Si117": 2.359}, "bond_angles_degrees": [85.7, 94.7, 103.5, 109.9, 126.6, 137.8], "iao_charge": 0.69, "iao_charge_in_the_clean_stack": 0.41}, {"atom": "Si129", "bonds_angstrom": {"H263": 1.507, "O240": 1.646, "Si118": 2.339, "Si119": 2.352}, "bond_angles_degrees": [98.0, 99.7, 99.7, 112.5, 114.4, 125.6], "iao_charge": 0.7, "iao_charge_in_the_clean_stack": 0.53}], "distances_across_the_defect_angstrom": {"Si128–Si129": 4.22}, "new_bonds_angstrom": {"Si128–Cl264": 2.14, "Si129–H263": 1.51}, "broken_bonds_angstrom": {"Si128–Si129": 4.22}, "largest_move_of_a_host_atom_angstrom": {"within 5 Å": 1.23, "beyond": 0.12}, "included_correction_for_periodic_images_eV": 0.0, "near_atoms_angstrom": {"Si129": [-0.67, 1.16, -0.23], "Cl264": [1.1, -0.91, 0.77], "O240": [-0.88, 1.09, 1.4], "Si119": [1.39, 1.25, -1.35], "Si118": [-2.31, 0.02, -1.46], "H263": [-1.11, 2.58, -0.48], "Si128": [0.69, -2.83, -0.06], "Si174": [-1.33, 0.27, 2.71], "O228": [-1.4, -1.33, 2.36], "N142": [0.27, -3.56, 1.47], "Si112": [2.63, -2.49, -1.36], "Si117": [-1.12, -3.41, -1.45], "Si157": [-1.18, -2.97, 2.28], "O252": [3.98, -0.01, 0.37], "Si109": [0.81, 3.07, -2.76], "Si106": [-2.94, 1.88, -2.75], "Si126": [-1.73, 4.55, -0.1], "Si165": [-1.27, 4.22, 2.2], "Si160": [1.55, -4.14, 2.48], "Si120": [0.14, 4.89, -1.45], "Si115": [-3.5, 3.67, -1.34], "H132": [1.23, -5.16, 0.05], "O195": [2.93, -4.2, 1.64]}}], "hydrogen's_vibrations_in_r²SCAN": {"charge": "0", "stretches_with_only_that_bond's_atoms_moving_per_cm": [{"bond": "Si129–H263", "length_angstrom": 1.506, "with_H": {"harmonic": 2035, "anharmonic_fundamental": 1969}, "with_D": {"harmonic": 1465, "anharmonic_fundamental": 1429}}]}, "higher_forms_with_the_passivant": {"charge 0": {"r²SCAN": [{"eV_higher": 0.12, "net_spin_moment_mu_B": 0, "new_bonds_angstrom": {"Si118–H263": 1.5, "Si129–Cl264": 2.12}, "broken_bonds_angstrom": {"Si118–Si129": 3.39}}, {"eV_higher": 0.22, "net_spin_moment_mu_B": 0, "new_bonds_angstrom": {"Si128–H263": 1.59, "Si129–H263": 1.78, "Si129–Cl264": 2.24}, "broken_bonds_angstrom": {"Si128–Si129": 3.29}}, {"eV_higher": 1.24, "net_spin_moment_mu_B": 0, "new_bonds_angstrom": {"Si106–Si129": 2.37, "Si108–Si129": 2.37, "Si118–O240": 1.66, "Si118–H263": 1.48, "Si128–Cl264": 2.12}, "broken_bonds_angstrom": {"Si106–Si118": 3.4, "Si108–Si118": 3.9, "Si128–Si129": 4.15, "Si129–O240": 3.19}}]}}, "charges_tried_and_not_held_with_the_passivant": {"r²SCAN": {"+2": "a hole lay in the stack's own filled states, wholly or in part", "+1": "a hole lay in the stack's own filled states, wholly or in part", "−1": "an electron lay in the stack's own empty states, wholly or in part", "−2": "an electron lay in the stack's own empty states, wholly or in part"}}, "run_times": ["r²SCAN relaxation in our DFT code, 6 runs (262 atoms): 54 to 420 s each on 16 vCPUs (AMD EPYC, Intel Xeon).", "search of the defect's forms with the learned potential PET-MAD, 4 runs (262 to 264 atoms): 268 to 554 s each on 16 vCPUs (AMD EPYC, Intel Xeon).", "r²SCAN single point with a search for lower states in our DFT code, 2 runs (262 atoms): 113 to 115 s each on 16 vCPUs (AMD EPYC).", "r²SCAN rough single points on the proposed forms in our DFT code, 6 runs (262 to 264 atoms): 38 to 232 s each on 16 vCPUs (AMD EPYC, AMD EPYC 9755, Intel Xeon).", "relaxations with a learned potential, and not DFT, 4 runs (262 to 264 atoms): 4 to 13 s each on one shared H100.", "HSE06 relaxation in our DFT code, 2 runs (262 atoms): 13 to 19 s each on one H200.", "HSE06 single point with a search for lower states in our DFT code, 2 runs (262 atoms): 33 to 37 s each on one H200.", "HISS single point with a search for lower states in our DFT code, 2 runs (262 atoms): 49 to 62 s each on one H200.", "TASK single point with a search for lower states in our DFT code, 2 runs (262 atoms): 124 to 135 s each on 16 vCPUs (AMD EPYC).", "r²SCAN relaxation in our DFT code, 10 runs (264 atoms): 11 to 21 s each on one H100.", "r²SCAN single point with a search for lower states in our DFT code (264 atoms): 12 s on one H100.", "HSE06 relaxation in our DFT code (264 atoms): 17 s on one H100.", "HSE06 single point with a search for lower states in our DFT code (264 atoms): 38 s on one H100.", "HISS single point with a search for lower states in our DFT code (264 atoms): 52 s on one H100.", "r²SCAN displacements of hydrogen in our DFT code (264 atoms): 719 s on 16 vCPUs (Intel Xeon Platinum 8124M)."]}